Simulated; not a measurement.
{"formula": "BaZn2F6", "space_group": "P-31m", "property": "phonon spectrum", "method": {"name": "harmonic phonons by finite displacements in r²SCAN", "program": "Our DFT code for the forces and phonopy 4.13 for the dynamical matrices, with our own scripts for the force constants, their interpolation and the sums", "known_error": "In our tests of r²SCAN, 11 of 136 crystals with a measured structure had an imaginary mode, and in 7 crystals whose lowest mode was at 20i to 73i cm⁻¹, VASP's lay within 9 cm⁻¹ of it. Those tests had phonopy's usual interpolation, and not this one, which hasn't been tested against measurement. It's least sure for the softest sound waves, which it can make too stiff or too soft, above all in layers, chains or molecules."}, "notes": ["The force constants are from frozen waves at 8 distinct wavevectors, on a superlattice that is at least 15 Å across.", "The LO–TO splitting is from Born charges and ε∞ found by perturbation theory in our DFT code with r²SCAN.", "The optical frequencies at Γ are without the shift of the longitudinal modes.", "The zone's boundary is listed only where a wave doubles the cell.", "A negative frequency is an imaginary one.", "The remaining notes are on the crystal's structure and ground state.", "The gap of a halide in r²SCAN is typically 25 to 35% too narrow, by our tests."], "caution": "Some of these results are doubtful; see the notes after them.", "values": {"has_imaginary_modes": true, "most_imaginary_frequency_cm-1": -29, "most_imaginary_at": "L", "highest_frequency_cm-1": 453, "optical_frequencies_at_gamma_cm-1": [65, 96, 96, 110, 110, 123, 162, 162, 172, 203, 226, 226, 245, 245, 279, 279, 318, 318, 335, 360, 402, 402, 420, 442], "highest_longitudinal_frequency_at_gamma_cm-1": 453, "frequencies_at_zone_boundary_cm-1": {"L": [-29, 55, 72, 75, 85, 107, 115, 127, 128, 142, 172, 180, 196, 218, 228, 242, 272, 291, 325, 331, 335, 349, 363, 376, 422, 431, 436], "M": [22, 33, 57, 86, 90, 97, 123, 134, 142, 164, 170, 174, 180, 205, 230, 246, 265, 285, 325, 328, 336, 345, 370, 394, 423, 434, 439], "A": [66, 66, 75, 75, 82, 95, 95, 124, 127, 157, 170, 170, 193, 226, 226, 239, 239, 292, 292, 320, 320, 362, 394, 394, 418, 446, 449]}, "dispersion_cm-1": {"(ζ, 0, 0)": {"ζ = 0": [0, 0, 0, 65, 96, 110, 110, 117, 123, 162, 172, 178, 203, 225, 225, 245, 245, 279, 292, 318, 335, 360, 402, 402, 420, 436, 442], "ζ = 1/4*": [8, 51, 66, 71, 72, 103, 116, 118, 127, 164, 170, 188, 189, 213, 228, 245, 259, 282, 307, 319, 333, 356, 390, 398, 426, 427, 444], "ζ = 1/3*": [-8, 57, 67, 69, 76, 113, 115, 121, 130, 160, 174, 183, 188, 207, 229, 245, 263, 283, 316, 322, 332, 352, 382, 396, 424, 429, 443], "ζ = 1/2": [22, 33, 57, 86, 90, 97, 123, 134, 142, 164, 170, 174, 180, 205, 230, 246, 265, 285, 325, 328, 336, 345, 370, 394, 423, 434, 439]}, "(ζ, ζ, 0)": {"ζ = 0": [0, 0, 0, 65, 96, 110, 110, 117, 123, 162, 172, 178, 203, 225, 225, 245, 245, 279, 292, 318, 335, 360, 402, 402, 420, 436, 442], "ζ = 1/3*": [31, 31, 74, 74, 86, 92, 115, 145, 145, 167, 167, 190, 190, 191, 223, 229, 285, 285, 319, 336, 336, 336, 381, 381, 421, 437, 437], "ζ = 1/2": [22, 33, 57, 86, 90, 97, 123, 134, 142, 164, 170, 174, 180, 205, 230, 246, 265, 285, 325, 328, 336, 345, 370, 394, 423, 434, 439]}, "(0, 0, ζ)": {"ζ = 0": [0, 0, 0, 96, 96, 101, 110, 110, 123, 162, 162, 172, 209, 225, 225, 245, 245, 279, 279, 318, 318, 360, 402, 402, 420, 442, 453], "ζ = 1/4*": [38, 38, 58, 91, 91, 102, 102, 110, 125, 165, 166, 166, 203, 226, 226, 241, 241, 286, 286, 319, 319, 361, 399, 399, 419, 444, 452], "ζ = 1/2": [66, 66, 75, 75, 82, 95, 95, 124, 127, 157, 170, 170, 193, 226, 226, 239, 239, 292, 292, 320, 320, 362, 394, 394, 418, 446, 449]}}, "density_of_states": {"bin_width_cm-1": 25, "percent_of_modes": [1, 5, 8, 7, 8, 7, 5, 8, 4, 7, 2, 6, 5, 6, 4, 6, 3, 8, 0], "percent_imaginary": 0.2}, "mean_frequency_cm-1": null, "zero_point_energy_meV_per_atom": null, "vibrational_entropy_J_per_K_mol_atoms": null, "isochoric_heat_capacity_J_per_K_mol_atoms": null}, "structure": {"cell": {"a": 5.37, "c": 5.565}, "sites": [["Ba", "1a", 0, 0, 0], ["Zn", "2d", "1/3", "2/3", 0.5], ["F", "6k", 0.3799, 0, 0.2948]], "relaxed_in": "r²SCAN", "starting_structure": "a calculated one from the Alexandria database"}, "ground_state": {"method": "r²SCAN", "program": "our DFT code", "energy_above_hull_meV_per_atom": 24, "magnetic_order": "none"}, "notes_on_the_results": {"notes": ["For the interpolation, each force constant, apart from the dipoles' part, which is summed by Ewald's method, is shared among its pair's periodic images, with weights that fall as the seventh power of their distance, and the shares are then adjusted to meet Born and Huang's conditions of rotational invariance and zero stress. That leaves the modes at the superlattice's own wavevectors as they were calculated.", "There are imaginary modes at 1 of the 8 wavevectors that were calculated. The lowest calculated mode is 29i cm⁻¹ at L. It has 41% of its kinetic energy on Ba, 41% on F and 18% on Zn, and moves the atoms mostly perpendicular to c. F moves furthest. So the crystal would distort at 0 K, unless zero-point motion prevents it. Heat can make such a structure stable, which harmonic phonons can't show.", "The sums over the modes don't count as values, since they need every mode to be real. With every imaginary mode, which is 0.2% of all, taken as a real one of the same size, the sums over the zone give a mean frequency of 226 cm⁻¹, a zero-point energy of 42.0 meV per atom, and at 298 K an entropy of 29.6 and a heat capacity of 22.1 J/(K·mol of atoms).", "The dispersion's lines are in the reciprocal axes of the conventional cell, and run from Γ up to the wave that doubles the primitive cell. A point with * is interpolated, which is least sure for the lowest branches, and can make a real mode imaginary, or an imaginary one real. At ζ = 0 the longitudinal modes have their shift for that direction."]}, "run_times": {"this_property": ["Our DFT code, r²SCAN single point, 29 runs: from 9 s (9 atoms, 96 k-points) to 22 s (18 atoms, 48 k-points) on 4 vCPUs (AMD EPYC), summing to 8.4 min.", "Our DFT code, r²SCAN single point, 25 runs: from 10 s (27 atoms, 32 k-points) to 24 s (54 atoms, 16 k-points) on 16 vCPUs (AMD EPYC), summing to 7.3 min.", "Our DFT code, r²SCAN DFPT permittivity and Born charges with their ground state (9 atoms, 81 k-points, further k-points of its own for the field's response): 15 s on 4 vCPUs (AMD EPYC).", "phonopy, phonon spectrum and thermal properties from given force constants (9 atoms): 3 s on 4 vCPUs (AMD EPYC).", "phonopy, phonon spectrum and thermal properties from given force constants (9 atoms): 17 s on 1 vCPU (Intel Xeon).", "phonopy, phonon density of states from given force constants (9 atoms): 6 s on 1 vCPU (Intel Xeon).", "phonopy, phonon dispersion from given force constants (9 atoms): 1 s on 1 vCPU (Intel Xeon).", "Together these used 2.5 vCPU-hours."]}}